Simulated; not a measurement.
{"formula": "Ca2La3Ge3", "space_group": "P6_3/mcm", "property": "altermagnetism and spin splitting", "method": {"name": "r²SCAN", "program": "dft", "known_error": "Its classing of a given order agreed with a second analysis for all 137 antiferromagnets in our tests, so it is as sure as the calculated order and structure."}, "caution": "The crystal's structure or ground state is in some doubt; see the notes after the results.", "values": {"is_altermagnet": false, "largest_spin_moment_within_a_sphere_μB": 0.07}, "structure": {"cell": {"a": 8.986, "c": 6.719}, "sites": [["Ca", "4d", "1/3", "2/3", 0], ["La", "6g", 0.2706, 0, 0.25], ["Ge", "6g", 0.621, 0, 0.25]], "relaxed_in": "r²SCAN", "starting_structure": "a calculated one from the Alexandria database"}, "ground_state": {"method": "r²SCAN", "program": "dft", "energy_above_hull_meV_per_atom": 0, "magnetic_order": "antiferromagnetic"}, "notes_on_the_results": {"notes": ["In the calculated order, spins are parallel out to 4.21 Å, and opposed in 2/3 of the La–La pairs at 5.32 Å and in 2/3 at 5.74 Å. The real crystal's pattern can be another.", "It isn't an altermagnet, since a translation takes one spin's atoms to the other's, which makes the two spins' bands the same at every k-point. None of the orders that were searched is one.", "The remaining notes are on the crystal's structure and ground state.", "Only some starts reach its moments, and DFT often gives such a metal moments that the real one lacks, so this one's may not be real."]}}